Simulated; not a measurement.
{"formula": "YB3O6", "space_group": "Ibam", "property": "point defect", "of": {"defect": "V on Y's site"}, "method": {"name": "HSE06 supercell at one k-point, with the atoms held where r²SCAN left them after a search in PBEsol, and corrected for its size", "program": "VASP 6.6.1, with our DFT code for the band gap and the permittivities, and pydefect 0.10.1 for the correction", "known_error": "Twelve levels of V to Ni in five semiconductors, none an oxide or halide, lay 0.2 eV too near the valence band on average and up to 0.75."}, "notes": ["Charges from +2 to −2 were calculated, in a supercell of 80 atoms whose images lie 9.8 Å apart. There, at one mean-value k-point, away from Γ, VASP relaxed 31 defect structures with PBEsol, and then, with r²SCAN, the best at each charge that the defect held. A relaxation stops, often at its first step in the second functional, once it is predicted to gain under 4 meV more in the first or 8 meV in the second, and that gain is counted. One that runs out of steps may have up to 50 meV left. The size correction (after Kumagai and Oba) uses a static permittivity of 7.4 to 8.9 by axis.", "VASP then ran HSE06 on four of the defect's structures and on the perfect cell, with the atoms held. Those are the states that were stable in r²SCAN or might become so, with any other spin that lay lowest in PBEsol but that neither of the two could hold, and the hybrid hasn't tested any other charge. The valence-band top is the perfect cell's highest level, moved by r²SCAN's step from its k-point to the true top, and the gap of 6.9 eV is HSE06's by our DFT code.", "Where V has a partly filled d or f shell, its levels are less sure, since its structures and spins come from semilocal functionals, and a hybrid too can misplace such a shell.", "Only the nearest neighbours are listed, so longer bonds may be left out.", "The remaining notes are on the crystal's structure and ground state.", "The gap in r²SCAN is typically 20 to 30% too narrow, by our tests."], "caution": "Some of these results are doubtful; see the notes after them.", "values": {"host_band_gap_eV": 6.93, "stable_charges": [1, 0, -1], "transition_levels": [{"charges": "+1/0", "above_valence_band_eV": 0.83, "below_conduction_band_eV": 6.1}, {"charges": "0/-1", "above_valence_band_eV": 3.33, "below_conduction_band_eV": 3.6}]}, "structure": {"cell": {"a": 6.062, "b": 8.327, "c": 7.759}, "sites": [["Y", "4a", 0, 0, 0.25], ["B", "4b", 0.5, 0, 0.25], ["B", "8j", 0.1199, 0.3142, 0], ["O", "8j", 0.0664, 0.1588, 0], ["O", "16k", 0.1529, 0.3997, 0.1519]], "relaxed_in": "r²SCAN", "starting_structure": "a calculated one from the Materials Project"}, "ground_state": {"method": "r²SCAN", "program": "our DFT code", "energy_above_hull_meV_per_atom": 0, "magnetic_order": "none"}, "notes_on_the_results": {"notes": ["As the Fermi level rises through the gap, the defect's charge goes from +1 to 0, then −1. (+1/0) lies 0.83 eV above the valence-band top and 6.10 eV below the conduction-band bottom. (0/−1) lies 3.33 eV above the valence-band top and 3.60 eV below the conduction-band bottom.", "Counting from the valence-band top, the study from r²SCAN's energies, in the same gap, has (+2/+1) at 0.29 eV; (+1/0) at 1.46 eV; (0/−1) at 3.61 eV.", "At a charge of +1, with one unpaired electron and 84% of the atoms' spin on one V, it has 8 O at 2.14 to 2.35 Å, where Y had 8 O at 2.39 Å. At a charge of 0, with two unpaired electrons and 95% of the atoms' spin on one V, it has 7 O at 2.11 to 2.44 Å, where Y had 8 O at 2.39 Å (of which 1 O is now 3.00 Å away). At a charge of −1, with three unpaired electrons and 98% of the atoms' spin on one V, it has 6 O at 2.15 to 2.59 Å, where Y had 8 O at 2.39 Å (of which 2 O are now 2.64 to 2.87 Å away), and lies 0.3 Å off the site.", "At a charge of +2, HSE06 leaves a force of 0.7 eV/Å, net of any in the perfect cell, on an atom of a localised state that misses being stable by 0.46 eV, so that state might gain up to some tenths of an eV by relaxing.", "HSE06 often makes so wide a gap too narrow, by a few tenths of an eV or, in the widest, by over 2 eV, so levels may lie further from one edge or both than is given, and one just inside the true gap may be missed.", "Another form of this crystal is 1 meV per atom lower, so this one may be unstable to a distortion that this supercell can't hold.", "The remaining notes are on the crystal's structure and ground state.", "The crystal's relaxation began in space group C2/c with 20 atoms in the primitive cell, and ended within 0.03 Å of the higher symmetry of space group Ibam."]}, "run_times": {"this_property": ["Our DFT code, r²SCAN single point (20 atoms, 45 k-points): 13 s on 4 vCPUs (Intel Xeon).", "Our DFT code, r²SCAN single point (20 atoms, 6×6×6 k-mesh): 7 s on 16 vCPUs (AMD EPYC).", "Our DFT code, HSE06 single point with band energies (20 atoms, 3×3×3 k-mesh, bands at 1 k-point): 21 s on 16 vCPUs (AMD EPYC).", "Our DFT code, r²SCAN single point with band energies (20 atoms, 100 k-points, bands at 4 k-points): 10 s on 4 vCPUs (Intel Xeon).", "Our DFT code, r²SCAN DFPT Γ-point phonons, permittivity and Born charges with their ground state (20 atoms, 45 k-points, further k-points of its own for the field's response): 19 s on 16 vCPUs (AMD EPYC).", "pydefect, finite-size charge corrections, 30 runs: 2 to 3 s each on 4 vCPUs, summing to 73 s.", "Its runs, timed or not, include those on the perfect crystal, and the semilocal search for the defect's structures."]}}